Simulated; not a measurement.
{"formula": "Ga5Al", "space_group": "I4/mcm", "property": "relaxed structure and formation energy", "method": {"name": "r²SCAN", "program": "dft", "known_error": "On alloys and other crystals with few anions or none in our tests, it missed measured formation enthalpies by 0.05 eV per atom and volumes by 1.5% on average. Its competing phases and elements may have used any of our builds. Put on one zero, their energies agreed within 0.13 meV per atom in nine of ten, but about one magnetic run in fifty ended in another state."}, "notes": ["A learned potential took the relaxation's first steps, and DFT finished it. No distortion of lower symmetry was looked for, except any that an order of spins or orbitals brings, so the crystal may be unstable against one.", "The hull is built from a list of measured and predicted phases of these elements, in the same method. Most of those were relaxed by a learned potential and then loosely by DFT, which in a few left the potential's cell as it was.", "The states at the Fermi level are averaged over about 0.1 eV.", "A label such as Ga1 counts that element's sites, in the structure's order.", "The formation energy is relative to α-Ga and fcc Al.", "Our list of phases has no other structure of this formula, so none was compared."], "caution": "Some of these results are doubtful; see the notes after them.", "values": {"formation_energy_eV_per_atom": 0.108, "energy_above_hull_meV_per_atom": 108, "cohesive_energy_eV_per_atom": 2.86, "band_gap_eV": 0.0, "states_at_fermi_level_per_eV_per_atom": 0.36, "unenhanced_sommerfeld_coefficient_mJ_per_K2_per_mol_of_atoms": 0.86, "density_g_per_cm3": 5.68, "volume_Å3_per_atom": 18.32, "magnetic_order": "none", "dimensions_of_bonding": 3, "is_polar": false, "nearest_neighbours_Å": {"Ga–Ga": 2.63, "Ga–Al": 2.73}, "neighbours": {"Ga1": "2 Al at 2.73 Å and 8 Ga at 2.82 Å", "Ga2": "7 Ga at 2.63 to 3.18 Å and 2 Al at 2.75 Å", "Al": "10 Ga (2 at 2.73 and 8 at 2.75 Å)"}, "lowest_mixture_of_other_formulas": [{"formula": "Ga", "share_of_atoms": 0.833}, {"formula": "Al", "share_of_atoms": 0.167}], "energy_above_that_mixture_meV_per_atom": 108}, "structure": {"cell": {"a": 6.345, "c": 10.919}, "sites": [["Ga", "4c", 0, 0, 0], ["Ga", "16l", 0.1464, 0.6464, 0.1317], ["Al", "4a", 0, 0, 0.25]], "relaxed_in": "r²SCAN", "before_relaxation": {"source": "a calculated one from the Alexandria database", "space_group": "I4/mcm", "cell": {"a": 6.413, "c": 11.173}, "sites": [["Ga", "4c", 0, 0, 0], ["Ga", "16l", 0.1498, 0.6498, 0.1341], ["Al", "4a", 0, 0, 0.25]]}}, "notes_on_the_results": {"notes": ["In a separate calculation of its elastic constants at 0 K, a strain lowered the structure's energy, so it came out mechanically unstable. These values are for it undistorted.", "The relaxed crystal is itself among the listed phases, one from Alexandria.", "No moments survive from a start with parallel spins."]}, "run_times": {"relaxation_and_ground_state": ["The learned potential PET-MAD, first guess at the structure, which DFT may not use (12 atoms): 20 s on 4 vCPUs (AMD EPYC).", "r²SCAN single point, 4 runs (12 atoms): from 9 s (144 k-points, light settings) to 21 s (432 k-points) on 4 vCPUs (AMD EPYC), summing to 55 s.", "r²SCAN relaxation, 2 runs (12 atoms): 9 s (200 k-points, 6 steps) and 19 s (432 k-points, 9 steps) on 16 vCPUs (AMD EPYC).", "r²SCAN single point with band energies (12 atoms, 200 k-points, bands at 112 k-points): 11 s on 16 vCPUs (AMD EPYC).", "Together these used 15 vCPU-minutes."]}}